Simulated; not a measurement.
{"formula": "RbAu(N3)4", "space_group": "C2/c", "property": "effective masses", "method": {"name": "r²SCAN without spin–orbit coupling or phonons, as the bare bands' conductivity masses, averaged over each edge's carriers at 300 K", "program": "The DFT code and BoltzTraP2 26.3.1"}, "notes": ["A carrier's mass is the harmonic mean over directions.", "The distance to the next band is the least at one k-point, among the states within 0.1 eV of the edge.", "Coordinates of k are in the reciprocal axes of the conventional cell.", "The remaining notes are on the crystal's structure and ground state.", "r²SCAN makes azides too stable beside N₂. So an azide can seem stable though the real one would release energy by giving off N₂.", "The gap in r²SCAN is typically 20 to 30% too narrow, by our tests."], "caution": "Some of these results are doubtful; see the notes after them.", "values": {"electron_mass_mₑ": 4.5, "electron_masses_by_direction_mₑ": {"at 13° from [101]": 2.3, "along b": 5.8, "at 23° from c": 17}, "electron_density_of_states_mass_mₑ": 6.3, "effective_density_of_conduction_states_at_300_K_per_cm3": 4e+20, "conduction_bottom_at": "Γ", "distance_to_the_next_conduction_band_eV": 0.0, "hole_mass_mₑ": 7.1, "hole_masses_by_direction_mₑ": {"at 16° from [10−1]": 5.1, "along b": 7.3, "at 21° from the normal to the ab plane": 11}, "hole_density_of_states_mass_mₑ": 11, "effective_density_of_valence_states_at_300_K_per_cm3": 8.8e+20, "valence_top_at": "zone-boundary point k = (0, 1, 0)", "distance_to_the_next_valence_band_eV": 0.0}, "structure": {"cell": {"a": 10.634, "b": 10.64, "c": 7.992, "beta": 90.81}, "sites": [["Rb", "4e", 0, 0.0803, 0.25], ["Au", "4e", 0, 0.4909, 0.25], ["N", "8f", 0.0954, 0.1813, 0.9171], ["N", "8f", 0.1095, 0.2809, 0.8664], ["N", "8f", 0.1203, 0.3471, 0.3164], ["N", "8f", 0.137, 0.3834, 0.8132], ["N", "8f", 0.1895, 0.1013, 0.5472], ["N", "8f", 0.217, 0.3771, 0.3865]], "relaxed_in": "r²SCAN", "starting_structure": "a calculated one from the Materials Project"}, "ground_state": {"method": "r²SCAN", "program": "dft", "energy_above_hull_meV_per_atom": 565, "magnetic_order": "none"}, "notes_on_the_results": {"on_the_method": {"known_error": "We have no test on bands as narrow as its electrons' and holes', whose masses depend strongly on the functional, and whose real carriers often hop as small polarons."}}, "run_times": {"this_property": ["r²SCAN single point with band energies, 5 runs (28 atoms, 24 k-points): from 7 s (bands at 44 k-points) to 44 s (bands at 320 k-points) on 16 vCPUs (AMD EPYC), summing to 2.2 min.", "r²SCAN single point with band energies (28 atoms, 24 k-points, bands at 2 k-points): 8 s on 4 vCPUs (AMD EPYC).", "BoltzTraP2, band interpolation and Boltzmann transport (28 atoms, 8 bands, 556 irreducible k-points): 6 s on 4 vCPUs (AMD EPYC).", "Together these used 37 vCPU-minutes."]}}